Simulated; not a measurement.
{"formula": "CaAl2TiO6", "space_group": "C2/c", "property": "phonon spectrum", "method": {"name": "harmonic phonons by finite displacements in r²SCAN", "program": "Our DFT code for the forces and phonopy 4.13 for the interpolation, with our own scripts for the force constants and sums", "known_error": "In our tests of r²SCAN, 11 of 136 crystals with a measured structure had an imaginary mode, and in 7 crystals whose lowest mode was at 20i to 73i cm⁻¹, VASP's lay within 9 cm⁻¹ of it."}, "notes": ["The force constants are from frozen waves at 6 distinct wavevectors, on a superlattice that is at least 11 Å across.", "The LO–TO splitting is from Born charges and ε∞ found by perturbation theory in our DFT code with r²SCAN.", "The optical frequencies at Γ are without the shift of the longitudinal modes.", "The zone's boundary is listed only where a wave doubles the cell.", "The dispersion's lines are in the reciprocal axes of the conventional cell, and run from Γ up to the wave that doubles the primitive cell. A point with * is interpolated, which is least sure for the lowest branches, and can make a real mode imaginary. At ζ = 0 the longitudinal modes have their shift for that direction.", "A negative frequency is an imaginary one.", "Wavevectors q are in the reciprocal axes of the conventional cell. After ≡ comes the shortest equivalent one.", "The remaining notes are on the crystal's structure and ground state.", "In a wide-gap oxide of Ti, V, Nb, Ta, Mo or W, the gap in r²SCAN is typically 0 to 15% below the measured edge of absorption, by our tests."], "caution": "Some of these results are doubtful; see the notes after them.", "values": {"has_imaginary_modes": true, "most_imaginary_frequency_cm-1": -47, "most_imaginary_at": "q = (1, 0, 0) ≡ (0, 1, 0)", "highest_frequency_cm-1": 929, "optical_frequencies_at_gamma_cm-1": [-18, 59, 117, 134, 154, 170, 192, 197, 218, 234, 237, 243, 263, 280, 287, 287, 298, 307, 309, 317, 324, 334, 339, 341, 357, 359, 374, 383, 412, 436, 440, 457, 459, 478, 481, 490, 493, 515, 525, 554, 577, 583, 590, 626, 632, 692, 717, 725, 749, 757, 758, 796, 822, 823, 835, 848, 857], "highest_longitudinal_frequency_at_gamma_cm-1": 929, "frequencies_at_zone_boundary_cm-1": {"q = (1, 0, 0) ≡ (0, 1, 0)": [-47, 51, 82, 120, 125, 134, 134, 155, 165, 167, 179, 179, 213, 213, 246, 254, 277, 278, 285, 293, 308, 308, 311, 338, 339, 356, 361, 365, 385, 389, 406, 411, 419, 434, 437, 462, 468, 473, 488, 523, 535, 550, 551, 561, 586, 616, 625, 626, 680, 719, 745, 749, 758, 809, 819, 827, 830, 838, 852, 888], "q = (1/2, 1/2, 1/2)": [31, 46, 110, 123, 125, 137, 150, 176, 187, 191, 198, 202, 205, 226, 235, 240, 266, 267, 274, 289, 293, 301, 318, 321, 329, 350, 358, 372, 378, 398, 411, 424, 434, 440, 448, 457, 471, 481, 503, 506, 521, 521, 548, 551, 569, 591, 634, 644, 707, 716, 737, 748, 754, 755, 827, 838, 844, 849, 870, 903], "q = (1/2, 1/2, 0)": [56, 69, 88, 110, 111, 119, 131, 157, 165, 171, 193, 193, 215, 235, 248, 249, 273, 275, 288, 292, 295, 305, 315, 325, 331, 337, 356, 364, 374, 399, 401, 413, 424, 447, 465, 468, 479, 484, 496, 503, 533, 538, 560, 566, 591, 597, 632, 632, 693, 721, 744, 748, 758, 809, 809, 823, 835, 844, 861, 868], "q = (0, 0, 1/2)": [63, 63, 113, 113, 129, 129, 179, 179, 183, 183, 195, 195, 218, 218, 251, 251, 260, 260, 275, 275, 300, 300, 333, 333, 339, 339, 358, 358, 374, 374, 408, 408, 420, 420, 455, 455, 482, 482, 498, 498, 528, 528, 566, 566, 604, 604, 614, 614, 704, 704, 749, 749, 753, 753, 828, 828, 856, 856, 889, 889], "q = (1, 0, 1/2)": [87, 87, 127, 127, 136, 136, 149, 149, 156, 156, 190, 190, 213, 213, 249, 249, 274, 274, 295, 295, 309, 309, 322, 322, 344, 344, 358, 358, 380, 380, 400, 400, 444, 444, 468, 468, 472, 472, 494, 494, 516, 516, 542, 542, 576, 576, 641, 641, 720, 720, 739, 739, 766, 766, 833, 833, 846, 846, 877, 877]}, "dispersion_cm-1": {"(ζ, 0, 0)": {"ζ = 0": [-18, 0, 0, 0, 95, 117, 135, 154, 170, 192, 197, 222, 234, 243, 243, 263, 280, 287, 287, 304, 307, 309, 318, 324, 334, 339, 342, 357, 359, 383, 395, 412, 436, 440, 459, 473, 478, 481, 493, 515, 525, 554, 576, 577, 583, 622, 626, 632, 692, 725, 749, 757, 757, 796, 822, 823, 833, 835, 848, 857], "ζ = 1/2*": [53, 76, 93, 101, 113, 120, 132, 145, 162, 179, 188, 199, 214, 234, 246, 264, 268, 280, 282, 294, 298, 304, 314, 320, 327, 339, 343, 371, 378, 396, 402, 408, 437, 449, 469, 474, 476, 479, 490, 508, 530, 539, 557, 568, 592, 618, 619, 636, 692, 727, 737, 749, 757, 809, 820, 822, 829, 843, 851, 868], "ζ = 1": [-47, 51, 82, 120, 125, 134, 134, 155, 165, 167, 179, 179, 213, 213, 246, 254, 277, 278, 285, 293, 308, 308, 311, 338, 339, 356, 361, 365, 385, 389, 406, 411, 419, 434, 437, 462, 468, 473, 488, 523, 535, 550, 551, 561, 586, 616, 625, 626, 680, 719, 745, 749, 758, 809, 819, 827, 830, 838, 852, 888]}, "(0, ζ, 0)": {"ζ = 0": [-18, 0, 0, 0, 59, 117, 134, 154, 170, 192, 197, 218, 234, 237, 261, 263, 280, 287, 289, 298, 307, 309, 317, 325, 334, 339, 341, 357, 374, 378, 383, 412, 439, 440, 457, 459, 481, 482, 490, 502, 515, 549, 554, 577, 583, 590, 630, 632, 692, 717, 749, 757, 758, 796, 811, 822, 823, 845, 857, 905], "ζ = 1/2*": [-31, 29, 69, 77, 103, 115, 137, 149, 154, 180, 192, 219, 219, 221, 252, 266, 270, 284, 286, 295, 300, 312, 314, 335, 340, 346, 355, 360, 385, 385, 388, 409, 426, 441, 445, 461, 467, 484, 490, 515, 525, 548, 559, 561, 587, 593, 628, 634, 685, 719, 748, 753, 758, 802, 816, 824, 825, 842, 855, 896], "ζ = 1": [-47, 51, 82, 120, 125, 134, 134, 155, 165, 167, 179, 179, 213, 213, 246, 254, 277, 278, 285, 293, 308, 308, 311, 338, 339, 356, 361, 365, 385, 389, 406, 411, 419, 434, 437, 462, 468, 473, 488, 523, 535, 550, 551, 561, 586, 616, 625, 626, 680, 719, 745, 749, 758, 809, 819, 827, 830, 838, 852, 888]}, "(0, 0, ζ)": {"ζ = 0": [-18, 0, 0, 0, 70, 117, 134, 154, 170, 192, 197, 219, 234, 237, 243, 263, 280, 287, 287, 307, 309, 312, 317, 324, 334, 339, 355, 357, 359, 375, 383, 412, 436, 440, 459, 460, 478, 481, 493, 515, 525, 535, 554, 577, 583, 590, 626, 632, 692, 725, 732, 749, 757, 777, 822, 823, 835, 848, 857, 922], "ζ = 1/4*": [44, 61, 70, 72, 122, 122, 136, 164, 185, 187, 190, 211, 230, 231, 236, 254, 276, 282, 284, 287, 303, 309, 318, 323, 333, 343, 354, 362, 367, 378, 395, 396, 432, 452, 459, 463, 465, 479, 498, 514, 519, 534, 559, 570, 575, 605, 624, 627, 693, 721, 734, 749, 752, 772, 824, 826, 845, 860, 860, 913], "ζ = 1/2": [63, 63, 113, 113, 129, 129, 179, 179, 183, 183, 195, 195, 218, 218, 251, 251, 260, 260, 275, 275, 300, 300, 333, 333, 339, 339, 358, 358, 374, 374, 408, 408, 420, 420, 455, 455, 482, 482, 498, 498, 528, 528, 566, 566, 604, 604, 614, 614, 704, 704, 749, 749, 753, 753, 828, 828, 856, 856, 889, 889]}}, "density_of_states": {"bin_width_cm-1": 50, "percent_of_modes": [1, 3, 7, 7, 7, 9, 9, 7, 6, 9, 6, 4, 4, 1, 5, 3, 6, 4, 0], "percent_imaginary": 0.3}, "mean_frequency_cm-1": null, "zero_point_energy_meV_per_atom": null, "vibrational_entropy_J_per_K_mol_atoms": null, "isochoric_heat_capacity_J_per_K_mol_atoms": null}, "structure": {"cell": {"a": 8.692, "b": 10.685, "c": 5.974, "beta": 115.89}, "sites": [["Ca", "4e", 0, 0.1068, 0.25], ["Al", "8f", 0.1294, 0.4266, 0.1718], ["Ti", "4e", 0, 0.8047, 0.25], ["O", "8f", 0.099, 0.267, 0.0576], ["O", "8f", 0.1193, 0.45, 0.4632], ["O", "8f", 0.1326, 0.0817, 0.6887]], "relaxed_in": "r²SCAN", "starting_structure": "a calculated one from the Alexandria database"}, "ground_state": {"method": "r²SCAN", "program": "our DFT code", "energy_above_hull_meV_per_atom": 93, "magnetic_order": "none"}, "notes_on_the_results": {"notes": ["There are imaginary modes at 2 of the 6 wavevectors that were calculated. The lowest calculated mode is 47i cm⁻¹ at the zone-boundary point q = (1, 0, 0) ≡ (0, 1, 0). It has 39% of its kinetic energy on O, 39% on Ca and 20% on Ti. Ca moves furthest. So the crystal would distort at 0 K, unless zero-point motion prevents it. Heat can make such a structure stable, which harmonic phonons can't show.", "The sums over the modes don't count as values, since they need every mode to be real. With every imaginary mode, which is 0.3% of all, taken as a real one of the same size, the sums over the zone give a mean frequency of 430 cm⁻¹, a zero-point energy of 79.9 meV per atom, and at 298 K an entropy of 16.2 and a heat capacity of 17.4 J/(K·mol of atoms). The lowest gap in the spectrum runs from 648 to 680 cm⁻¹."]}, "run_times": {"this_property": ["Our DFT code, r²SCAN single point (20 atoms, 4×4×4 k-mesh): 21 s on 4 vCPUs (AMD EPYC).", "Our DFT code, r²SCAN single point, 141 runs: from 7 s (20 atoms, 4×4×4 k-mesh) to 24 s (40 atoms, 32 k-points) on 16 vCPUs (AMD EPYC), summing to 36 min.", "Our DFT code, r²SCAN DFPT permittivity and Born charges with their ground state (20 atoms, 36 k-points, further k-points of its own for the field's response): 11 s on 16 vCPUs (AMD EPYC).", "phonopy, phonon spectrum and thermal properties from given force constants (20 atoms): 7 s on 4 vCPUs (AMD EPYC).", "phonopy, phonon density of states from given force constants (20 atoms): 4 s on 4 vCPUs (AMD EPYC).", "phonopy, phonon dispersion from given force constants (20 atoms): 2 s on 4 vCPUs (AMD EPYC).", "Together these used 9.8 vCPU-hours."]}}